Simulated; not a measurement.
{"property": "adsorption energy", "adsorbate": "SiHMe3", "adsorbate_name": "trimethylsilane", "adsorbate_formula": "C3H10Si", "surface": "bare monoclinic ZrO₂(-111)", "series": ["Adsorption of trimethylsilyl compounds, Me3SiX, on bare monoclinic ZrO₂(-111), changing the group X", "Adsorption of the methylsilanes on bare monoclinic ZrO₂(-111), changing the number of methyl groups", "Adsorption of SiHMe3 on bare oxides, changing the oxide", "Adsorption of SiHMe3 on monoclinic ZrO₂(-111), changing how the surface is ended"], "definition": "The energy of the slab with one adsorbate, less those of the relaxed clean slab and the free adsorbate, so that a negative one means binding. It has no zero-point, thermal or spin–orbit term.", "method": "Plane-wave PAW DFT, with a dipole correction and Gaussian smearing of 0.01 eV, extrapolated to none. r²SCAN+rVV10 relaxed the slabs at a cutoff of 570 eV with the Γ point. rev-vdW-DF2, RPBE-D3, HSE06-D3 and ωB97M-V are self-consistent single points on those structures, at 510 eV (570 for ωB97M-V). D3 is the dftd3 library's, with zero damping for RPBE and Becke–Johnson damping for HSE06. The free adsorbate is in a box, at Γ, relaxed from a conformer that the learned potential OrbMol chose. The DFT code's cutoffs are the middle of a smooth edge, and its single points have its search for lower electronic states. The slab's runs have no spin, and that with the adsorbate was tested for a magnetic state.", "slab": "The slab was cut from the bulk crystal, with 3 trilayers, of which the lowest is held. Its back is bare and relaxed. Its cell has 72 O and 36 Zr, and one adsorbate on one side, which is 0.75 per nm².", "search": "The learned potential PET-MAD with D3 and another learned potential proposed poses from 240 starts and 48 further moves. DFT took a few steps in 13 trials, and went on to relax 7. The search was for the whole molecule, and didn't look for its reactions, whose products may lie much lower. Starts were put in contact, so a barrier may lie between the gas and a structure here.", "known_errors": "Against 25 measured energies of small molecules on bare MgO, TiO₂ and ZnO, r²SCAN+rVV10 passed our check. It missed them by 0.12 eV on average (20% of their mean), always binding too strongly, and changes between like cases by 0.08 eV (23%). The other methods' errors in the energies were 9% in rev-vdW-DF2, 17% in RPBE-D3, 24% in HSE06-D3 and 19% in ωB97M-V. None of those adsorbates had Si, so this case counts as unchecked. In 76 adsorptions of molecules on silicon and, less often, its oxide and nitride, mostly weak ones, the mean differences from our values corrected to CCSD(T) were 8% (0.05 eV) for r²SCAN+rVV10, 10% for rev-vdW-DF2, 12% for ωB97M-V, 15% for RPBE-D3 and 17% for HSE06-D3. In 70 random cases, two searches that were at least as thorough as this one differed by over 0.05 eV in five (by up to 1.2 eV, or about 50%), and in a sixth only one of them found a minimum with the molecule whole. So a lower structure is missed in a few per cent or more. In 25 cases, 1.3 to 2 times the area moved the energy by 0.02 eV on average (1%), and 0.19 at most. In 27 cases on nine crystalline faces, a slab half as thick again moved it by 0.01 eV on average (1%) and 0.08 at most, but on rutile TiO₂(110) the thickness moved it by up to 0.3 eV (12%).", "adsorption_energy_eV": {"r²SCAN+rVV10": -0.87, "rev-vdW-DF2": -0.73, "RPBE-D3": -0.79, "HSE06-D3": -1.03, "ωB97M-V": -0.92}, "agreement": "The 5 functionals agree on the sign. They span 0.30 eV, or 34% of r²SCAN+rVV10's value.", "lower_product_from_another_start": {"about": "So in r²SCAN+rVV10 the whole adsorbate is at best metastable. The barrier to this wasn't calculated and may be high, and other products may lie lower.", "binding": "It is split into C3H9Si (bonded to the surface's O) and H (bonded to the surface's Zr). Within the adsorbate 1 Si–H bond opened.", "energy_from_the_same_zero_eV": {"r²SCAN+rVV10": -1.43, "rev-vdW-DF2": -1.15, "RPBE-D3": -1.07, "HSE06-D3": -1.58, "ωB97M-V": -1.6}}, "log10_of_the_desorption_rate_per_s": {"about": "Only an estimate, which takes the binding energy for the barrier. Its prefactor of 1e16 per second is assumed, and could be off by two or three powers of ten. Each 0.1 eV of error in the energy is about another, and r²SCAN+rVV10 mostly binds too strongly, so the true rate is probably higher, and may lie outside the range. A reaction may come first.", "150 °C": {"r²SCAN+rVV10": 6, "range_over_the_functionals": [4, 7]}, "300 °C": {"r²SCAN+rVV10": 8, "range_over_the_functionals": [7, 10]}}, "in_r²SCAN+rVV10": {"geometry": {"about": "A bond here is a distance within 0.4 Å of the sum of two covalent radii, or 0.3 Å with H.", "binding": "1 of its H is bonded to 1 Zr of the surface.", "bonds_to_the_surface": {"adsorbate H (which had bonds to 1 Si) to surface Zr (which had bonds to 6 O)": {"ang": [2.21], "bond_index_ICOBI": [0.13]}}, "height_of_its_lowest_C_over_the_outermost_O_ang": 1.83, "its_most_changed_bonds_free_and_adsorbed_ang": {"Si–H": [[1.492, 1.513]], "Si–C": [[1.87, 1.858], [1.87, 1.86], [1.87, 1.865]]}, "largest_move_in_the_slab_but_for_H_ang": {"O": 0.29}, "shortest_distance_to_its_periodic_images_ang": 7.71}, "parts_of_the_energy_eV": {"straining_the_slab": 0.12, "straining_the_adsorbate": 0.08, "joining_the_two_in_those_shapes": -1.07}, "rVV10's_term_within_the_whole_eV": -0.4, "bader_charges_e": {"net_on_the_adsorbate's_atoms": 0.04, "at_its_closest_bonds_before_and_after": {"adsorbate H (which had bonds to 1 Si)": [-0.72, -0.73], "surface Zr (which had bonds to 6 O)": [2.65, 2.63]}}, "dipole_of_the_free_adsorbate_debye": 0.62, "shift_of_the_vacuum_level_on_adsorption_eV": -0.59, "other_relaxed_structures": [{"binding": "Its H is near enough to the surface's Zr for a long or partial bond.", "closest_bonds": ["adsorbate H (which had bonds to 1 C) to surface Zr (which had bonds to 6 O), 2.60 Å"], "energy_from_the_same_zero_eV": -0.61}], "structure": {"about": "In Å, from the slab's nearest atom, with z along the outward normal.", "cell_ang": [[11.97, 0.0, 0.0], [-4.981, 11.115, 0.0], [0.0, 0.0, 30.0]], "adsorbate": ["Si -0.44 0.86 3.36", "H 0.15 0.98 1.97", "C 0.59 2.05 4.35", "H 1.64 1.77 4.35", "H 0.25 2.09 5.39", "H 0.50 3.06 3.92", "C -0.24 -0.92 3.86", "H 0.81 -1.19 3.90", "H -0.75 -1.59 3.16", "H -0.67 -1.09 4.85", "C -2.21 1.42 3.24", "H -2.86 0.64 2.83", "H -2.62 1.67 4.22", "H -2.27 2.34 2.64"], "nearest_atoms_of_the_slab": ["Zr 0.00 0.00 0.00", "O -1.70 -3.10 1.41", "O -3.79 3.31 0.86", "O -1.21 1.84 0.00", "O -1.06 4.23 1.40", "O 1.94 -0.45 0.82", "O -4.38 -0.34 0.95", "Zr -3.19 1.24 0.24", "O -1.92 -0.50 0.54", "O 1.23 1.57 -0.72", "O 1.94 3.39 0.96", "Zr 0.06 3.47 -0.05", "Zr 3.10 1.48 0.51", "Zr -2.55 5.20 0.49", "Zr -3.23 -2.21 0.50", "O 1.27 -4.02 0.96", "O 0.41 -2.01 -0.53"]}}, "orbital_levels_from_the_vacuum_eV": {"about": "A thin slab's edges differ from a thick crystal's, and may be those of either face. An empty level within 1.2 eV of the vacuum is left out.", "r²SCAN+rVV10": {"clean_slab_over_the_whole_zone": {"highest_filled": -6.85, "lowest_empty": -2.74}, "free_adsorbate": {"highest_filled": -7.49}, "with_the_adsorbate_on_the_mesh": {"highest_filled": -6.29, "lowest_empty": -2.14, "shares_of_those_on_the_adsorbate": [0.0, 0.01]}}, "HSE06": {"clean_slab_over_the_whole_zone": {"highest_filled": -7.54, "lowest_empty": -2.34}, "free_adsorbate": {"highest_filled": -8.15}, "with_the_adsorbate_on_the_mesh": {"highest_filled": -6.99, "lowest_empty": -1.75, "shares_of_those_on_the_adsorbate": [0.0, 0.02]}}}, "runs_below": "They are those on the slab with its adsorbate, and any that ran out of memory. The references' had like inputs, and are left out with their warnings. The first steps were stopped after six on purpose, which the DFT code can call a failure.", "run_times": ["relaxations with a learned potential, and not DFT (122 atoms): 44 s on one shared H100.", "search for poses with the learned potential PET-MAD-S 1.6.0 and D3 (122 atoms): 1,102 s on 16 vCPUs (Intel Xeon).", "r²SCAN+rVV10 first steps from several poses in the DFT code, 4 runs (122 atoms): 205 to 454 s each on 8 vCPUs (AMD EPYC).", "r²SCAN+rVV10 relaxation, 7 runs (122 atoms): 154 to 396 s each on 8 vCPUs (AMD EPYC).", "r²SCAN+rVV10 single point, 2 runs (122 atoms): 262 to 472 s each on 8 vCPUs (AMD EPYC).", "run in the DFT code that needed more memory: 245 s on 8 vCPUs (AMD EPYC).", "r²SCAN+rVV10 single point (122 atoms): 149 s on 16 vCPUs (AMD EPYC).", "rev-vdW-DF2 and RPBE single points, 2 runs (122 atoms): 52 to 68 s each on 8 vCPUs (AMD EPYC, Intel Xeon).", "HSE06 single point, 2 runs (122 atoms): 14 to 19 s each on one H200.", "ωB97M-V single point, 2 runs (122 atoms): 28 to 33 s each on one H200."]}